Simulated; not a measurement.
{"material": "P-6m2 TaN(10-11) on Pm-3m ScPt(110)", "family": "joints between two conductors", "design": {"substrate": "ScPt", "film": "TaN P-6m2", "fit": 1}, "method": "One abrupt interface between two stoichiometric slabs in vacuum, at 0 K, with the film strained to the substrate. Indices are on the axes of each space group's standard setting. Each crystal was relaxed beforehand in r²SCAN+rVV10 in VASP. The learned potential PET-MAD ranked its faces and endings, and with D3 chose the arrangement, and but for magnetic metals and some other magnets set the film's thinning and inner displacements and each slab's far face, which DFT holds as they are. r²SCAN+rVV10 in our DFT code (PAW, 480 eV, dipole correction) relaxed up to 6 Å on each side of the interface, and the same atoms of each slab alone, for up to three pairs of endings. The values are those of the pair with the highest work of separation less the cost of its two cuts, which is the potential's less what the bare slabs gain in DFT.", "check_against_measurements": {"summary": "The works were compared with published values for 30 pairs. The 6 pairs of solid elements, whose values rest on estimated surface energies, were 0.27 J/m² off (root mean square), but the 24 of a metal on a carbide, nitride or boride, mostly measured as liquid drops and then raised by 28% (the median by which the solid metals' calculated surface energies exceed their liquids' measured surface tensions), were 1.3 J/m² too high on average, and their differences hardly beat predicting none (1.15 against 1.26 J/m²). The work functions of 41 faces, nearly all of elements, were 0.31 eV off, and 0.11 eV too low on average. Works between other compounds, and the distance, are unchecked. About a fifth of the library was added after this comparison: most of its magnets, ordered alloys and semimetals, every crystal of over 24 atoms, and those with Pr, Nd or a noble gas.", "properties": {"work of separation": {"bar": "missed, with an error in a change of 1.18 J/m², against a bar of 0.45 and 1.44 for predicting no change", "least_change_taken_as_resolved": "1.45 J/m²"}, "contact potential": {"bar": "missed, with an error in a change of 0.41 eV, against a bar of 0.30 and 0.82 for predicting no change", "least_change_taken_as_resolved": "0.45 eV"}}}, "warnings": ["Nothing tests how far the two crystals would react in time, or whether this interface could be grown. Other faces, endings or oxygen contents can give very different values."], "substrate": {"formula": "ScPt", "space_group": "Pm-3m", "lattice_lengths_A": [3.282, 3.282, 3.282], "face": "(110)", "cells_in_the_ending": 1, "outer_planes_before_relaxing": "ScPt, ScPt at 2.3 Å", "on_the_relaxed_bare_face": "each element's outermost atom lies at a depth of 0.0 Å for Sc and 0.3 Å for Pt", "bare_work_function_eV": 3.71}, "film": {"formula": "TaN", "space_group": "P-6m2", "lattice_lengths_A": [2.931, 2.931, 2.881], "face": "(10-11)", "cells_in_the_ending": 1, "outer_planes_before_relaxing": "Ta, N at 0.3 Å, Ta at 1.9 Å, N at 2.2 Å", "on_the_relaxed_bare_face": "each element's outermost atom lies at a depth of 0.0 Å for Ta and 0.3 Å for N", "note": "The lattice lengths are the unstrained crystal's, and the bare levels the strained film's.", "bare_work_function_eV": 4.49}, "fit": "4 cells of TaN(10-11) on 3 of ScPt(110), with [1-210] along [1-11], in 45.7 Å² and 86 atoms; the film is strained by +4.7% and −3.0% in the plane and −0.3% along its normal", "values": {"work_of_separation_J_per_m2": 3.32, "shortest_distance_across_A": 2.32, "contact_potential_eV": 0.79}, "standard_errors": {}, "definitions": {"work_of_separation_J_per_m2": "The energy to part the interface into two relaxed slabs, with the film still strained.", "shortest_distance_across_A": "The shortest distance between an atom of the substrate and one of the film.", "contact_potential_eV": "The film's work function less the substrate's, on the bare faces that join."}, "search": ["the learned potential PET-MAD, with D3's dispersion, relaxed 32 placings, and has a work of separation of 3.44 J/m² for this one", "ScPt ends, before relaxing and in one cell of its face, in ScPt, ScPt at 2.3 Å", "TaN ends, before relaxing and in one cell of its face, in Ta, N at 0.3 Å, Ta at 1.9 Å, N at 2.2 Å"], "other_endings": [], "bonding": "shortest distance across 2.32 Å (N–Sc, the film's atom first); contacts within 1.17 times their covalent radii and 0.7 Å of both atoms' shortest: N–Sc 2.2 per nm² at 2.32 Å, Ta–Pt 15.3 per nm² at 2.71–3.36 Å, Ta–Sc 8.8 per nm² at 2.83–3.26 Å", "structure": {"cell_A": [[3.282, 4.642, 0.0], [-6.564, 4.642, 0.0], [0.0, 0.0, 38.4]], "symbols": "Sc Pt Sc Pt Sc Pt Sc Pt Sc Pt Sc Pt Sc Pt Sc Pt Sc Pt Sc Pt Sc Pt Sc Pt Sc Pt Sc Pt Sc Pt N Ta N Ta N Ta N Ta N Ta N Ta N Ta N Ta N Ta N Ta N Ta N Ta N Ta N Ta N Ta N Ta N Ta N Ta N Ta N Ta N Ta N Ta N Ta N Ta N Ta N Ta N Ta N Ta", "substrate_atoms": 30, "positions_from_the_learned_potential_A": [[-3.28, 4.63, 7.67], [-1.64, 6.95, 7.92], [-3.28, 6.95, 10.01], [-1.64, 4.63, 9.97], [-3.28, 4.64, 12.3], [-1.64, 6.96, 12.3], [-3.31, 7.01, 14.54], [-1.51, 4.73, 14.54], [-3.33, 4.78, 16.54], [-1.43, 6.94, 16.76], [-3.28, 9.27, 7.67], [-4.92, 6.95, 7.92], [-0.0, 2.31, 10.01], [-4.93, 4.63, 9.97], [0.0, 0.0, 12.3], [1.64, 2.32, 12.3], [-0.06, 2.28, 14.72], [-5.05, 4.63, 14.51], [-3.09, 9.06, 17.04], [1.53, 2.56, 16.84], [0.0, 4.63, 7.67], [-1.64, 2.31, 7.92], [-0.0, 6.95, 10.01], [1.64, 4.63, 9.97], [-0.0, 4.64, 12.3], [-1.64, 2.32, 12.3], [-3.19, 2.32, 14.57], [1.6, 4.6, 14.66], [-0.3, 4.54, 17.09], [-1.67, 1.99, 16.94], [1.84, 2.85, 30.73], [-2.67, 7.78, 30.49], [-2.98, 6.25, 28.93], [1.69, 2.95, 28.63], [-3.61, 8.43, 27.03], [-3.05, 6.3, 26.74], [-1.8, 7.15, 25.16], [-3.68, 8.48, 24.85], [-4.08, 7.02, 23.28], [-1.87, 7.2, 22.96], [1.82, 4.58, 21.4], [-4.14, 7.06, 21.05], [-2.94, 7.99, 19.51], [-3.91, 3.45, 19.16], [-2.26, 4.01, 30.73], [-0.21, 4.3, 30.49], [-0.52, 2.77, 28.93], [-2.41, 4.11, 28.63], [-1.15, 4.95, 27.03], [-0.59, 2.82, 26.74], [0.66, 3.67, 25.16], [-1.22, 5.0, 24.85], [-1.62, 3.54, 23.28], [0.59, 3.72, 22.96], [-2.27, 5.75, 21.38], [-1.67, 3.59, 21.04], [-0.49, 4.5, 19.44], [1.76, 4.63, 19.25], [0.2, 0.53, 30.73], [-4.31, 5.46, 30.49], [-4.63, 3.93, 28.93], [0.05, 0.63, 28.63], [-5.25, 6.11, 27.03], [-4.69, 3.98, 26.74], [-3.44, 4.83, 25.16], [-5.33, 6.16, 24.85], [-5.72, 4.7, 23.28], [-3.51, 4.88, 22.96], [0.2, 2.27, 21.38], [-5.78, 4.74, 21.05], [-4.54, 5.58, 19.58], [-2.36, 5.81, 19.18], [-0.62, 6.33, 30.73], [-1.85, 1.97, 30.49], [1.12, 5.09, 28.93], [-0.77, 6.43, 28.63], [-2.79, 2.63, 27.03], [1.05, 5.14, 26.74], [-0.98, 1.35, 25.16], [-2.86, 2.68, 24.85], [0.02, 5.87, 23.28], [-1.05, 1.4, 22.96], [-3.9, 3.41, 21.37], [-0.05, 5.9, 21.06], [-2.1, 2.13, 19.6], [0.13, 2.24, 19.16]], "relaxed_positions_A": [[-3.28, 4.63, 7.67], [-1.64, 6.95, 7.92], [-3.28, 6.95, 10.01], [-1.64, 4.63, 9.97], [-3.28, 4.64, 12.3], [-1.64, 6.96, 12.3], [-3.31, 7.03, 14.54], [-1.58, 4.79, 14.59], [-3.36, 4.85, 16.63], [-1.49, 7.06, 16.83], [-3.28, 9.27, 7.67], [-4.92, 6.95, 7.92], [-0.0, 2.31, 10.01], [-4.93, 4.63, 9.97], [0.0, 0.0, 12.3], [1.64, 2.32, 12.3], [-0.08, 2.35, 14.71], [-5.0, 4.67, 14.52], [-3.23, 9.17, 16.92], [1.5, 2.55, 16.86], [0.0, 4.63, 7.67], [-1.64, 2.31, 7.92], [-0.0, 6.95, 10.01], [1.64, 4.63, 9.97], [0.0, 4.64, 12.3], [-1.64, 2.32, 12.3], [-3.23, 2.36, 14.62], [1.59, 4.65, 14.6], [-0.3, 4.61, 17.17], [-1.76, 2.13, 16.96], [1.88, 2.83, 30.8], [-2.63, 7.76, 30.56], [-2.94, 6.24, 29.01], [1.73, 2.94, 28.71], [-3.57, 8.42, 27.1], [-3.01, 6.29, 26.81], [-1.76, 7.14, 25.23], [-3.64, 8.47, 24.92], [-4.03, 7.0, 23.34], [-1.81, 7.18, 23.03], [1.89, 4.55, 21.45], [-4.09, 7.04, 21.13], [-2.88, 7.95, 19.6], [-3.86, 3.45, 19.24], [-2.22, 3.99, 30.8], [-0.17, 4.28, 30.56], [-0.48, 2.76, 29.01], [-2.37, 4.1, 28.71], [-1.11, 4.94, 27.1], [-0.55, 2.81, 26.81], [0.71, 3.66, 25.23], [-1.18, 4.99, 24.92], [-1.56, 3.52, 23.33], [0.64, 3.7, 23.02], [-2.21, 5.72, 21.44], [-1.61, 3.58, 21.11], [-0.44, 4.48, 19.48], [1.84, 4.61, 19.31], [0.24, 0.51, 30.8], [-4.27, 5.44, 30.56], [-4.58, 3.92, 29.01], [0.09, 0.61, 28.71], [-5.21, 6.1, 27.1], [-4.65, 3.97, 26.81], [-3.4, 4.82, 25.23], [-5.28, 6.15, 24.92], [-5.67, 4.68, 23.34], [-3.45, 4.86, 23.03], [0.25, 2.24, 21.42], [-5.73, 4.72, 21.13], [-4.45, 5.54, 19.64], [-2.31, 5.81, 19.27], [-0.58, 6.32, 30.8], [-1.81, 1.96, 30.56], [1.16, 5.08, 29.01], [-0.73, 6.42, 28.71], [-2.75, 2.62, 27.1], [1.09, 5.13, 26.81], [-0.93, 1.34, 25.23], [-2.82, 2.67, 24.92], [0.08, 5.84, 23.34], [-1.0, 1.38, 23.03], [-3.83, 3.39, 21.43], [0.01, 5.89, 21.12], [-2.02, 2.11, 19.65], [0.18, 2.21, 19.21]], "largest_force_eV_per_A": 0.057}, "run_times": ["structure search with the learned potential PET-MAD and D3 (86 atoms): 130 s on 16 vCPUs (AMD EPYC).", "r²SCAN+rVV10 relaxation of a slab in our DFT code, 3 runs (30 to 86 atoms): 17 to 216 s each on 16 vCPUs (AMD EPYC, Intel Xeon).", "r²SCAN+rVV10 single point of a slab in our DFT code, 3 runs (30 to 86 atoms): 29 to 600 s each on 16 vCPUs (AMD EPYC, Intel Xeon)."]}